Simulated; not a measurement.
{"formula": "CaYNiO4", "space_group": "I4mm", "property": "optical response and colour of a metal", "method": {"name": "r²SCAN+U (U = 2.4 eV on Ni)", "program": "dft", "known_error": "In our tests on 21 metals, its reflectance near 633 nm missed the measured one by 4 percentage points in the median, but by 19 to 28 in copper, TiN and AuAl₂, and in an earlier test by 38 in VN."}, "notes": ["The spectrum is that of independent particles, without local fields or spin–orbit coupling. The free electrons' damping isn't calculated, but taken as 0.1 eV. The transitions between bands are smeared by 0.1 eV, and their lifetimes, which would smooth peaks and dips, are left out.", "A reflectance is a flat surface's at normal incidence, and the colour is that of its mirror reflection in daylight. They and ε are means over polarisations. The film is free-standing and has that mean ε, and the sunlight is AM1.5G. The sphere is far smaller than the wavelength, and a value for a range is a mean over photon energy. The dip is the lowest clear local minimum from 390 to 750 nm, and its place is only rough.", "These are the figures of the magnetic order that is given, and can change much with that order. The plasma energy and colour can be far off if the moments are false.", "The lowest plasmon is taken as the first energy at which ε₁ rises through zero with an ε₂ under 2, or under 5 if that zero is sharp. The strongest peak of energy loss can lie far higher.", "The remaining notes are on the crystal's structure and ground state.", "r²SCAN+U can choose the wrong magnetic order, or give one to a crystal that really has none."], "caution": "The crystal's structure or ground state is in some doubt; see the notes after the results.", "values": {"unscreened_plasma_energy_of_free_electrons_eV": 2.11, "least_unscreened_plasma_energy_over_polarisations_eV": 0.84, "polarisation_of_plasmon_and_onset": "across c", "lowest_plasmon_eV": 1.9, "interband_onset_eV": null, "width_of_clear_window_above_plasmon_eV": 0.0, "reflectance_percent": {"450 nm": 14, "550 nm": 9, "633 nm": 14, "650 nm": 18}, "permittivity_at_633_nm": {"ε1": 2.6, "ε2": 1.6}, "dip_in_reflectance": {"wavelength_nm": 530, "reflectance_percent": 8}, "interband_ε2": {"0.5 eV": 3.7, "0.75 eV": 3.9, "1 eV": 3.7, "1.25 eV": 4.0, "1.5 eV": 5.4, "2 eV": 1.6, "3 eV": 1.6, "5 eV": 0.73}, "colour_CIELAB": {"L*": 38, "a*": 13, "b*": -9, "C*": 16}, "sunlight_absorbed_by_an_opaque_piece_percent": 76, "daylight_through_a_10_nm_film_percent": 85, "width_of_hyperbolic_range_eV": 0.24, "absorption_of_a_small_sphere_in_water_um2_per_um3": {"400 to 700 nm": 8.5, "700 to 1350 nm": 15}, "mean_interband_ε2_from_800_to_2500_nm": 4.1}, "structure": {"cell": {"a": 3.702, "c": 11.752}, "sites": [["Ca", "2a", 0, 0, 0], ["Y", "2a", 0, 0, 0.2805], ["Ni", "2a", 0, 0, 0.637], ["O", "2a", 0, 0, 0.4664], ["O", "2a", 0, 0, 0.8092], ["O", "4b", 0, 0.5, 0.1487]], "relaxed_in": "r²SCAN+U (U = 2.4 eV on Ni)", "starting_structure": "a guess, made by putting other elements into a known structure and scaling its cell"}, "ground_state": {"method": "r²SCAN+U", "program": "dft", "energy_above_hull_meV_per_atom": 59, "magnetic_order": "ferromagnetic", "kind_of_order_is_decided_in_this_method": false}, "notes_on_the_results": {"notes": ["The free electrons' plasma energy is 2.11 eV (2.5 across c and 0.8 along c). The plasmon is given for light polarised across c, where the crystal conducts best. That polarisation's ε₁ first rises through zero at 1.03 eV, but with an ε₂ of 5.9 that is too damped to count as a plasmon. The lowest zero that is sharp, or has little loss, is the plasmon at 1.90 eV. By axis, the lowest plasmons are: 1.90 eV (a zero at 1.03 eV is too damped) across c and none under 8 eV (a zero at 0.31 eV is too damped) along c.", "Up to 8 eV, the mean ε₂ of the transitions between bands has local peaks of 5.8 at 1.4 eV and 2.7 at 3.5 eV. For light polarised across c, the ε₂ of the transitions between bands is already over 1 at 0.3 eV, the lowest energy that is looked at, so no onset is given. But it falls under 1 higher up. Counting only energies below 5 eV, it stays there longest from 2.02 eV, and that stretch ends at 2.88 eV. It is over 1 at the plasmon, so no clear window, in which it would stay under 1, opens there.", "At 633 nm, by axis, ε is 0.45 + 1.2i across c and 6.9 + 2.5i along c. Depending on the polarisation, it reflects 10% across c and 22% along c, a contrast of 12 points.", "Between 0.5 and 5 eV, a small sphere of it in water absorbs with its most prominent peak at 1.67 eV, where its cross-section for each volume is 33 μm² per μm³ and ε is −2.0 + 2.9i for the polarisation that absorbs most. The sphere's plasmon needs ε₁ near −3.5 and a small ε₂.", "From 0.37 eV to 0.61 eV the crystal is hyperbolic: ε₁ is negative for one polarisation and positive for another, and in both larger in size than ε₂. The loss matters least at 0.41 eV, where ε is −26 + 14i across c and 2.5 + 1.3i along c. Its lower end is set by the positive ε₁, and just beyond it ε is 1.4 + 1.7i along c. Its upper end is set by the negative ε₁, and just beyond it ε is −7.9 + 8.0i across c.", "The remaining notes are on the crystal's structure and ground state.", "The magnetic order is undecided, since the lowest states are too close to rank with confidence.", "The Ni ions lie on a symmetry axis and, by a rough count from the net moment, may have their d level partly filled, and no run started from a Jahn–Teller distortion that alternates from ion to ion. So r²SCAN+U could have missed a gap that needs such a distortion, or an order of the orbitals or charges.", "The crystal comes out as a metal with its U, which suits insulators: a U favours moments, and an order of charges or orbitals that would open a gap can be missed."]}, "run_times": {"this_property": ["r²SCAN+U single point with independent-particle optics (7 atoms, 1,200 k-points, 300-point k-mesh for the optics, 75 bands, k·p interpolation between the k-points, spin-polarised): 81 s on 4 vCPUs (AMD EPYC)."]}}